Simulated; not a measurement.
{"title": "Co-reactant's ligand exchange, on α-cristobalite SiO₂(101) with 4.9 single silanols per nm²: first Ni(acac)₂ binds at O–H and loses acac as Hacac; and in this step HCOOH replaces the grafted group's acac with O₂CH, releasing Hacac", "sort": "co-reactant's ligand exchange", "process": "Steps of this sort occur in a co-reactant's half-cycle of atomic layer deposition. These molecules and this surface are one of many combinations that were calculated for comparison, and need not be a working process.", "equation": "O–Ni(acac)* + HCOOH → O–Ni(O₂CH)* + Hacac", "notation": "A star marks what is bound to the surface. The atoms before a grafted atom count the surface's hydrogens that its ligands have taken, and it may be bonded to more. acac is acetylacetonato.", "surface": "α-cristobalite SiO₂(101) with 4.9 single silanols per nm², carrying the product of O–H* + Ni(acac)₂ → O–Ni(acac)* + Hacac. Its Ni atom is bonded to one O and one OH of the face's own", "molecules": ["Ni(acac)₂, bis(acetylacetonato)nickel", "HCOOH, formic acid", "Hacac, acetylacetone (enol)"], "series": [{"series": "on α-cristobalite SiO₂(101) with 4.9 single silanols per nm²: first M(acac)₂ binds at O–H and loses acac as Hacac; and in this step HCOOH replaces the grafted group's acac with O₂CH, releasing Hacac", "what_changes": "the central atom M", "here": "Ni"}, {"series": "on α-cristobalite SiO₂(101) with 4.9 single silanols per nm²: first NiL₂ binds at O–H and loses L as HL; and in this step HCOOH replaces the grafted group's L with O₂CH, releasing HL", "what_changes": "the ligand L", "here": "acac"}, {"series": "on α-cristobalite SiO₂(101) with 4.9 single silanols per nm²: first Ni(acac)₂ binds at O–H and loses acac as Hacac; and in this step HY replaces the grafted group's acac with Y, releasing Hacac", "what_changes": "the molecule HY", "here": "HCOOH"}], "method": {"slab": "The slab was cut from the bulk crystal, with two sheets of tetrahedra. Its lowest layers are held at the bulk's places, and their cut bonds are capped with H. Its top was annealed with the learned potential PET-MAD-S 1.6, and r²SCAN+rVV10 then chose among several forms. The cell has r²SCAN+rVV10's own lattice constants. For this record DFT relaxed all but the 40 held atoms of the slab's 126 (NiSi₃₂C₅H₂₂O₆₆), in a periodic cell of 12.86 by 12.86 Å at 99° (1.63 nm²) that is 27.5 Å high.", "dft": "Plane-wave PAW DFT in our DFT code, with a cutoff of 540 eV (around which the plane waves fade out), the Γ point alone, Gaussian smearing of 0.01 eV and a dipole correction. Each gas is one molecule in a box, at the same cutoff. Structures were converged on r²SCAN+rVV10's own forces, to 0.03 eV/Å unless a doubt says otherwise, by our optimiser, in which a learned potential only chooses the next point. Each energy is then a single point with a search for lower electronic states, magnetic ones included. The values in HSE06-D3(BJ), rev-vdW-DF2, RPBE and ωB97M-V are such single points on r²SCAN+rVV10's structures, and not those methods' own minima or saddles. RPBE has no dispersion term, so can put a state that dispersion binds, as it does a large adsorbed molecule, far too high.", "search": "Paths were searched with the potential PET-MAD (PET-MAD-S 1.6, learned from r²SCAN without spin), with D3(BJ) added. From 4 choices of reacting atoms it relaxed 288 poses with the bonds half made, tried to climb from 34 of them to saddles, and drove the bonds from 20 other starts, and found 24 paths, repeats included. The choices were of these sorts: at the grafted Ni, with the molecule's hydrogen going straight to the acac; at the grafted Ni, with the acid's other oxygen binding. A second learned potential made 176 further searches for saddles and relaxed 200 poses of the adsorbed gas. The path that is given began as the second potential's proposal. 6 of the lowest paths were then tried in DFT. The record gives one that runs downhill from the gas if there is one, and otherwise the lowest, preferring those without side reactions. Each saddle has a negative curvature in DFT, and was followed down on both sides. A lower path, or another reaction altogether, may exist. Any barrier between the gas and the path's start wasn't searched for in DFT.", "zero_point_terms": "They are harmonic, from the vibrations of 12 atoms at and around the reacting bonds, with all the others held. Each is for r²SCAN+rVV10's own states, and needn't suit a method whose value is between others. None is given for a value whose free molecule isn't wholly among those atoms.", "warnings": "The optimiser's points go through the program's interface for dynamics, which can warn of a trajectory's energy whenever the search jumps to an unrelated structure. A real change of electronic state at a given structure shows against its single point, and is then listed as a doubt."}, "known_errors": ["This sort of step missed our check against measurements. Against 4 measured apparent activation energies, of silanes with silica's OH and of water with Al–CH₃, with zero-point terms added, r²SCAN+rVV10 was off by 0.27 eV on average (31% of their mean size), and too low in 2. On the same structures the error was 0.26 eV (30%) in HSE06-D3(BJ), 0.28 eV (33%) in rev-vdW-DF2, 0.48 eV (56%) in RPBE. Of 5 differences over 0.3 eV between those cases, r²SCAN+rVV10 had the right sign in 3, and was off by 0.45 eV (55%) on average. One reference was measured in supercritical CO₂, and one is our slope through two measured rates. No barrier of a metal precursor, or on a nitride, was checked. As a rough test of energies, one molecule's ligand exchanges in r²SCAN+rVV10 released this share of a whole cycle's measured heat, which includes the film's condensation: 72% for Al₂O₃.", "In 97 random steps of this kind, searched with one potential, a second search with twice the tries found a path more than 0.1 eV lower, or one with no barrier, in 16, where barriers averaged 0.9 eV. Three slower ones hadn't ended, and neither search can find a mechanism that wasn't among its routes.", "On our structures, mostly of non-metals, VASP's single points repeated 133 of r²SCAN+rVV10's barriers to 0.008 eV on average (1% of their mean size), and 159 reaction energies to 0.012 eV (1%). A finer k-mesh moved such values by under 0.01 eV on average (under 1%), and by 0.17 eV at most.", "Energies are electronic ones, extrapolated to no smearing, with no zero-point, thermal or entropy terms and no spin–orbit coupling. They hold for this slab and coverage, and the slab's size wasn't varied for this case."], "doubts": ["Some of these results are doubtful; see the notes after them."], "reacting_bonds": {"site_and_mechanism": "at the grafted Ni, with the molecule's hydrogen going straight to the acac", "bonds_to_form": ["H130–O115", "Ni112–O127"], "bonds_to_break": ["O127–H130"], "bonds_free_to_break_or_stay": ["Ni112–O115", "Ni112–O119"]}, "outcome": "One saddle was found on the path. The path's largest rise is from the adsorbed complex to the products apart.", "values": [{"quantity": "barrier", "definition": "The energy of the saddle less that of the adsorbed complex. The path itself starts 0.30 eV above the latter, and no barrier between those two was calculated.", "eV": {"r²SCAN+rVV10": 1.03, "HSE06-D3(BJ)": 0.99, "rev-vdW-DF2": 1.07, "RPBE": 1.18, "ωB97M-V": 0.87}, "agreement": "The slab's 4 methods with dispersion span 0.20 eV, or 19% of r²SCAN+rVV10's value.", "zero_point_term_to_add_eV": {"r²SCAN+rVV10": 0.03}}, {"quantity": "saddle's energy from the gas", "definition": "The energy of the saddle less that of the reactants apart. It's negative where the saddle lies below the gas's level.", "eV": {"r²SCAN+rVV10": -0.28, "HSE06-D3(BJ)": -0.17, "rev-vdW-DF2": -0.05, "RPBE": 0.71, "ωB97M-V": -0.29}, "agreement": "The slab's 4 methods with dispersion agree on the sign, and span 0.24 eV, or 86% of r²SCAN+rVV10's value. RPBE, without dispersion, has the opposite sign to r²SCAN+rVV10."}, {"quantity": "reverse barrier", "definition": "The energy of the saddle less that of the path's end.", "eV": {"r²SCAN+rVV10": 0.15, "HSE06-D3(BJ)": 0.05, "rev-vdW-DF2": 0.1, "RPBE": 0.09, "ωB97M-V": 0.16}, "agreement": "The slab's 4 methods with dispersion span 0.11 eV, or 73% of r²SCAN+rVV10's value.", "zero_point_term_to_add_eV": {"r²SCAN+rVV10": -0.03}}, {"quantity": "largest rise", "definition": "Each method's own largest rise from one state to a later one, between the reactants and the products, among the states that it calculated. In r²SCAN+rVV10 it's from the adsorbed complex to the products apart.", "eV": {"r²SCAN+rVV10": 2.07, "HSE06-D3(BJ)": 1.94, "rev-vdW-DF2": 1.83, "RPBE": 1.18, "ωB97M-V": 1.95}, "agreement": "The slab's 4 methods with dispersion span 0.24 eV, or 12% of r²SCAN+rVV10's value."}, {"quantity": "adsorption energy", "definition": "The energy of the adsorbed complex less that of the reactants apart. It's negative where the gas binds, before it reacts. Only places near the reacting sites were searched.", "eV": {"r²SCAN+rVV10": -1.31, "HSE06-D3(BJ)": -1.16, "rev-vdW-DF2": -1.12, "RPBE": -0.47, "ωB97M-V": -1.16}, "agreement": "The slab's 4 methods with dispersion agree on the sign, and span 0.19 eV, or 15% of r²SCAN+rVV10's value. RPBE, without dispersion, has the same sign as r²SCAN+rVV10."}, {"quantity": "reaction energy", "definition": "The energy of the products apart less that of the reactants apart. It's negative where the step releases energy. The surface after was relaxed from this path's end, and may not be in its lowest form.", "eV": {"r²SCAN+rVV10": 0.76, "HSE06-D3(BJ)": 0.78, "rev-vdW-DF2": 0.7, "RPBE": 0.42, "ωB97M-V": 0.79}, "agreement": "The slab's 4 methods with dispersion agree on the sign, and span 0.09 eV, or 12% of r²SCAN+rVV10's value. RPBE, without dispersion, has the same sign as r²SCAN+rVV10."}, {"quantity": "reaction energy to the lowest product found", "definition": "The same equation's energy, to the lowest product of a separate search over sites and conformers, which a learned potential proposed and DFT relaxed. No path to that product was calculated. This case's series take this value. Its route or site, before it relaxed: at the grafted Ni, with the acid's other oxygen binding. In it Ni112 is bonded to O98, O127, O129, O104 and C128; O127 is bonded to C128 and Ni112; O129 is bonded to C128 and Ni112.", "eV": {"r²SCAN+rVV10": 0.52, "HSE06-D3(BJ)": 0.55, "rev-vdW-DF2": 0.46, "RPBE": 0.18, "ωB97M-V": 0.55}, "agreement": "The slab's 4 methods with dispersion agree on the sign, and span 0.09 eV, or 17% of r²SCAN+rVV10's value. RPBE, without dispersion, has the same sign as r²SCAN+rVV10."}, {"quantity": "reaction energy before anything leaves", "definition": "The energy of the path's end less that of the reactants apart.", "eV": {"r²SCAN+rVV10": -0.43, "HSE06-D3(BJ)": -0.22, "rev-vdW-DF2": -0.16, "RPBE": 0.62, "ωB97M-V": -0.45}, "agreement": "The slab's 4 methods with dispersion agree on the sign, and span 0.29 eV, or 67% of r²SCAN+rVV10's value. RPBE, without dispersion, has the opposite sign to r²SCAN+rVV10."}, {"quantity": "desorption energy of what leaves", "definition": "The energy of the products apart less that of the path's end. It includes the surface's relaxation afterwards, and no barrier to it was searched for.", "eV": {"r²SCAN+rVV10": 1.19, "HSE06-D3(BJ)": 1.0, "rev-vdW-DF2": 0.86, "RPBE": -0.2, "ωB97M-V": 1.24}, "agreement": "The slab's 4 methods with dispersion agree on the sign, and span 0.38 eV, or 32% of r²SCAN+rVV10's value. RPBE, without dispersion, has the opposite sign to r²SCAN+rVV10."}], "notes": ["No rate is given, since the barrier or the vibrations that were calculated don't support one.", "HSE06-D3(BJ)'s values are less sure, since the program warned of the saddle, the path's end, the adsorbed complex and the surface after the step (dispersion reference change)."], "states": {"about": "All of these are r²SCAN+rVV10's, unless a key names another method. An atom's number is its place in the cell, and a bonded neighbour is any atom within about 1.3 times the sum of the covalent radii, which at a saddle can be a mere contact. Energies count from the surface before the step, with any arriving gas far away. An imaginary wavenumber is from DFT's curvature along a direction that the optimiser's model gave, so its size is a lower limit. Stiff vibrations are the harmonic ones above 1300 cm⁻¹, of the atoms around the reacting bonds alone. Atoms' moments are Hirshfeld's. A slab's gap and edges are those of the whole thin slab at its k-points, surface states and underside included, so they aren't the material's own. Where a molecule has no bound empty level, its LUMO is a state of its box. The dipole is the whole cell's, and is positive where its positive end is on top.", "in_order": [{"state": "the surface before the step", "is": "a minimum", "lengths_Å": {"Ni112–O115": 1.91, "Ni112–O119": 1.93}, "stiff_vibrations_per_cm": [1404, 1544, 3692], "bonded_neighbours_Å": {"Ni112": "O98 1.83, O115 1.91, O119 1.93, O104 2.09", "O115": "C114 1.27, Ni112 1.91", "O119": "C117 1.29, Ni112 1.93"}, "bader_charges_e": {"Ni112": 1.33, "O115": -1.21, "O119": -1.22}, "moments_muB": {"cell": 2.0, "Ni112": 1.7}, "gap_eV": {"r²SCAN+rVV10": 2.45, "HSE06-D3(BJ)": 4.42}, "band_edges_from_the_vacuum_eV": {"r²SCAN+rVV10": {"highest_filled": -5.74, "lowest_empty": -3.29}, "HSE06-D3(BJ)": {"highest_filled": -6.51, "lowest_empty": -2.09}}, "dipole_e_Å": 0.48}, {"state": "the arriving gas", "is": "a molecule of CH₂O₂", "lengths_Å": {"O127–H130": 0.97}, "stiff_vibrations_per_cm": [1562, 3030, 3707], "bonded_neighbours_Å": {"O127": "H130 0.97, C128 1.34", "H130": "O127 0.97"}, "bader_charges_e": {"O127": -1.15, "H130": 0.59}, "homo_lumo_gap_eV": {"r²SCAN+rVV10": 6.06, "HSE06-D3(BJ)": 7.47}}, {"state": "the adsorbed complex", "is": "a minimum off the path, the lowest that was found with the gas whole, which may lie at another site", "energy_eV": -1.31, "lengths_Å": {"O127–H130": 1.11, "O129–Ni112": 2.04, "H130–O98": 1.33}, "stiff_vibrations_per_cm": [1361, 1419, 1553, 1630, 1727, 3041, 3682], "bonded_neighbours_Å": {"O98": "Si74 1.61, Ni112 1.98", "Ni112": "O115 1.92, O119 1.93, O98 1.98, O129 2.04", "O127": "H130 1.11, C128 1.29", "O129": "C128 1.23, Ni112 2.04", "H130": "O127 1.11"}, "bader_charges_e": {"O98": -1.53, "Ni112": 1.36, "O127": -1.23, "O129": -1.22, "H130": 0.65, "sum over the atoms from the gas": -0.01}, "moments_muB": {"cell": 2.0, "Ni112": 1.69}, "gap_eV": {"r²SCAN+rVV10": 2.82, "HSE06-D3(BJ)": 4.55}, "dipole_e_Å": 0.38, "other_bonds_since_the_reactants": "Ni112–O129 formed"}, {"state": "the path's start", "is": "a minimum", "energy_eV": -1.01, "lengths_Å": {"H130–O115": 1.54, "Ni112–O127": 3.41, "O127–H130": 1.02, "Ni112–O115": 1.99, "Ni112–O119": 1.99}, "other_bonds_since_the_reactants": "Ni112–O129 formed"}, {"state": "the saddle", "is": "a saddle", "energy_eV": -0.28, "lengths_Å": {"H130–O115": 0.99, "Ni112–O127": 2.62, "O127–H130": 1.77, "Ni112–O115": 2.11, "Ni112–O119": 1.98}, "angles_deg": {"O127–H130–O115": 135, "Ni112–O115–H130": 95, "H130–O127–Ni112": 63, "O115–Ni112–O127": 64, "O119–Ni112–O127": 147}, "imaginary_wavenumber_per_cm": 79, "stiff_vibrations_per_cm": [1350, 1412, 1512, 1550, 2997, 3256, 3441], "bonded_neighbours_Å": {"Ni112": "O98 1.89, O119 1.98, O129 2.01, O115 2.11, O104 2.18", "O115": "H130 0.99, C114 1.34, Ni112 2.11", "O119": "C117 1.26, Ni112 1.98", "O127": "C128 1.27", "H130": "O115 0.99"}, "bader_charges_e": {"Ni112": 1.37, "O115": -1.21, "O119": -1.2, "O127": -1.29, "H130": 0.65}, "moments_muB": {"cell": 2.0, "Ni112": 1.72}, "gap_eV": {"r²SCAN+rVV10": 2.33, "HSE06-D3(BJ)": 3.97}, "dipole_e_Å": 0.65, "other_bonds_since_the_reactants": "Ni112–O129 formed"}, {"state": "the path's end", "is": "a minimum", "energy_eV": -0.43, "lengths_Å": {"H130–O115": 0.97, "Ni112–O127": 2.09, "O127–H130": 2.51, "Ni112–O115": 2.17, "Ni112–O119": 2.02}, "stiff_vibrations_per_cm": [1323, 1455, 1499, 1579, 3018, 3477, 3728], "bonded_neighbours_Å": {"Ni112": "O98 1.91, O119 2.02, O127 2.09, O129 2.10, O104 2.16, O115 2.17", "O115": "H130 0.97, C114 1.35, Ni112 2.17", "O119": "C117 1.25, Ni112 2.02", "O127": "C128 1.28, Ni112 2.09", "H130": "O115 0.97"}, "bader_charges_e": {"Ni112": 1.37, "O115": -1.16, "O119": -1.2, "O127": -1.26, "H130": 0.62}, "moments_muB": {"cell": 2.0, "Ni112": 1.69}, "gap_eV": {"r²SCAN+rVV10": 2.28, "HSE06-D3(BJ)": 3.82}, "dipole_e_Å": 0.76, "other_bonds_since_the_reactants": "Ni112–O129 formed"}, {"state": "the surface after the step", "is": "a minimum", "lengths_Å": {"Ni112–O127": 2.0}, "stiff_vibrations_per_cm": [1315, 1488, 3065, 3617], "bonded_neighbours_Å": {"Ni112": "O98 1.85, O127 2.00, O129 2.03, O104 2.04, C128 2.33", "O127": "C128 1.28, Ni112 2.00"}, "bader_charges_e": {"Ni112": 1.29, "O127": -1.23}, "moments_muB": {"cell": 2.0, "Ni112": 1.69}, "gap_eV": {"r²SCAN+rVV10": 2.31, "HSE06-D3(BJ)": 4.69}, "band_edges_from_the_vacuum_eV": {"r²SCAN+rVV10": {"highest_filled": -6.59, "lowest_empty": -4.29}, "HSE06-D3(BJ)": {"highest_filled": -7.92, "lowest_empty": -3.23}}, "dipole_e_Å": 0.09, "other_bonds_since_the_reactants": "Ni112–O129 formed"}, {"state": "the leaving gas", "is": "a molecule of C₅H₈O₂", "lengths_Å": {"H130–O115": 1.03}, "stiff_vibrations_per_cm": [1336, 1555, 1633, 2608], "bonded_neighbours_Å": {"O115": "H130 1.03, C114 1.31", "O119": "C117 1.25", "H130": "O115 1.03"}, "bader_charges_e": {"O115": -1.2, "O119": -1.2, "H130": 0.64}, "homo_lumo_gap_eV": {"r²SCAN+rVV10": 4.08, "HSE06-D3(BJ)": 4.96}}]}, "structures": {"about": "Positions in Å of the reacting groups and the atoms that hold them, with the vacuum along +z. The slab is periodic in its plane, so two bonded atoms may be printed a cell apart. The minima and saddles are r²SCAN+rVV10's.", "the path's start": "O98 1.41 11.39 13.84; O104 4.68 11.41 14.05; Ni112 2.84 11.31 15.08; C113 5.65 11.48 18.26; C114 4.67 11.99 17.24; O115 3.86 11.11 16.77; C116 4.67 13.32 16.87; C117 3.77 13.92 15.97; C118 3.88 15.38 15.69; O119 2.86 13.29 15.34; H120 6.29 12.27 18.65; H121 5.11 11.02 19.09; H122 6.27 10.71 17.81; H123 5.41 13.97 17.33; H124 2.90 15.85 15.75; H125 4.57 15.88 16.36; H126 4.22 15.52 14.66; O127 3.91 8.57 16.80; C128 3.19 8.37 15.74; O129 2.70 9.24 15.03; H130 3.99 9.58 16.93; H131 3.04 7.31 15.51", "the saddle": "O98 1.55 11.36 13.83; O104 4.67 11.29 13.98; Ni112 2.86 11.28 15.18; C113 6.73 11.29 16.82; C114 5.42 11.94 16.59; O115 4.34 11.16 16.68; C116 5.25 13.26 16.30; C117 4.03 13.86 15.85; C118 4.04 15.34 15.63; O119 2.99 13.23 15.54; H120 7.54 12.01 16.81; H121 6.73 10.75 17.77; H122 6.90 10.55 16.03; H123 6.12 13.89 16.34; H124 3.03 15.74 15.67; H125 4.70 15.85 16.32; H126 4.42 15.53 14.61; O127 3.53 8.85 15.91; C128 2.35 9.02 16.37; O129 1.75 10.11 16.38; H130 4.48 10.18 16.58; H131 1.83 8.14 16.78", "the path's end": "O98 1.56 11.36 13.84; O104 4.71 11.29 13.99; Ni112 2.92 11.24 15.19; C113 6.86 11.52 16.83; C114 5.51 12.09 16.59; O115 4.48 11.22 16.71; C116 5.26 13.37 16.25; C117 4.00 13.92 15.81; C118 3.95 15.40 15.61; O119 3.00 13.23 15.52; H120 7.63 12.28 16.78; H121 6.90 11.03 17.81; H122 7.07 10.76 16.06; H123 6.11 14.05 16.26; H124 2.92 15.75 15.60; H125 4.54 15.93 16.36; H126 4.39 15.63 14.64; O127 3.03 9.16 15.42; C128 2.07 9.25 16.25; O129 1.64 10.37 16.61; H130 4.79 10.31 16.79; H131 1.62 8.33 16.64"}, "notes_on_the_results": {"doubts": ["The program warned of the lowest product in HSE06-D3(BJ) (dispersion reference change)."]}, "run_times": ["search for the lowest product with the learned potential PET-MAD and D3(BJ), 2 runs (131 to 141 atoms): 449 to 1,050 s each on 16 vCPUs (AMD EPYC).", "first guesses at the step's saddles with the learned potential PET-MAD and D3(BJ), 2 runs (131 to 141 atoms): 524 to 883 s each on 16 vCPUs (AMD EPYC, Intel Xeon).", "relaxations with a learned potential, and not DFT, 3 runs (116 to 131 atoms): 35 to 52 s each on one shared H100.", "checks of the proposed structures with the learned potential PET-MAD and D3(BJ), 3 runs (131 to 141 atoms): 124 to 739 s each on 8 vCPUs (AMD EPYC).", "r²SCAN+rVV10 relaxation in our DFT code, with the learned potential PET-MAD choosing the steps, 25 runs (112 to 131 atoms): 32 to 1,161 s each on 16 vCPUs (AMD EPYC, Intel Xeon).", "r²SCAN+rVV10 single point in our DFT code, with a search for lower electronic states, 25 runs (112 to 131 atoms): 43 to 1,047 s each on 16 vCPUs (AMD EPYC, Intel Xeon, Intel Xeon 6975P-C, Intel Xeon Platinum 8488C).", "r²SCAN+rVV10 relaxation of a molecule in our DFT code, with the learned potential PET-MAD choosing the steps (29 atoms): 91 s on 16 vCPUs (Intel Xeon).", "r²SCAN+rVV10 single point of a molecule in our DFT code, with a search for lower electronic states (29 atoms): 116 s on 16 vCPUs (AMD EPYC).", "search for the step's paths with the learned potential PET-MAD and D3(BJ) (131 atoms): 6,550 s on 16 vCPUs (AMD EPYC).", "searches for saddles and their ends with a learned potential, and not DFT, 3 runs (131 atoms): 56 to 233 s each on one shared H100.", "turning groups about their bonds, with no energies: 3 s on 4 vCPUs (Intel Xeon).", "r²SCAN+rVV10 relaxation of a molecule in our DFT code, with the learned potential PET-MAD choosing the steps, 3 runs (5 to 15 atoms): 24 to 31 s each on 8 vCPUs (AMD EPYC).", "r²SCAN+rVV10 single point of a molecule in our DFT code, with a search for lower electronic states, 3 runs (5 to 15 atoms): 16 to 85 s each on 8 vCPUs (AMD EPYC, Intel Xeon).", "r²SCAN+rVV10 search for saddles and their ends in our DFT code, with the learned potential PET-MAD choosing the steps (131 atoms): 4,799 s on 16 vCPUs (Intel Xeon).", "rev-vdW-DF2 single point in our DFT code, with a search for lower electronic states, 2 runs (116 to 126 atoms): 85 to 210 s each on 16 vCPUs (AMD EPYC, Intel Xeon).", "RPBE single point in our DFT code, with a search for lower electronic states, 2 runs (116 to 126 atoms): 43 to 313 s each on 16 vCPUs (AMD EPYC, Intel Xeon).", "HSE06-D3(BJ) single point in our DFT code, with a search for lower electronic states, 2 runs (116 to 126 atoms): 23 to 28 s each on one H100.", "ωB97M-V single point in our DFT code, with a search for lower electronic states, 2 runs (116 to 126 atoms): 53 to 56 s each on one H100.", "rev-vdW-DF2 single point of a molecule in our DFT code, with a search for lower electronic states, 2 runs (5 to 15 atoms): 10 to 31 s each on 8 vCPUs (AMD EPYC, Intel Xeon).", "RPBE single point of a molecule in our DFT code, with a search for lower electronic states, 2 runs (5 to 15 atoms): 7 to 16 s each on 8 vCPUs (AMD EPYC, Intel Xeon).", "HSE06-D3(BJ) single point of a molecule in our DFT code, with a search for lower electronic states, 2 runs (5 to 15 atoms): 16 to 102 s each on 8 vCPUs (AMD EPYC, Intel Xeon).", "ωB97M-V single point of a molecule in our DFT code, with a search for lower electronic states, 2 runs (5 to 15 atoms): 42 to 267 s each on 8 vCPUs (AMD EPYC, Intel Xeon).", "rev-vdW-DF2 single points on 4 structures in our DFT code, with a search for lower electronic states (131 atoms): 420 s on 16 vCPUs (Intel Xeon).", "RPBE single points on 4 structures in our DFT code, with a search for lower electronic states (131 atoms): 377 s on 16 vCPUs (AMD EPYC).", "HSE06-D3(BJ) single points on 4 structures in our DFT code, with a search for lower electronic states (131 atoms): 83 s on one H100.", "ωB97M-V single points on 4 structures in our DFT code, with a search for lower electronic states (131 atoms): 228 s on one H100.", "r²SCAN+rVV10 force constants by finite differences in our DFT code, 5 runs (116 to 131 atoms): 1,088 to 2,710 s each on 16 vCPUs (AMD EPYC, Intel Xeon).", "r²SCAN+rVV10 force constants by finite differences in our DFT code, 2 runs (5 to 15 atoms): 130 to 341 s each on 8 vCPUs (Intel Xeon)."]}